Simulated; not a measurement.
{"formula": "AgPt(SO4)2", "space_group": "C2/m", "property": "lattice thermal conductivity", "of": {"temperature_K": 600}, "method": {"name": "the phonons' Boltzmann equation with three-phonon, four-phonon and isotope scattering but none by spins, and wave-like tunnelling between branches, on forces from r²SCAN", "program": "The DFT code, phono3py 4.13 and FourPhonon 1.3, with our own scripts for the force constants", "known_error": "In our tests near 300 K, some in PBEsol, crystals that were too anharmonic for this method or had imaginary modes came out at 0.3 to 4 times the measured value."}, "notes": ["The crystal is taken as perfectly ordered, and any mixing of its elements on one kind of site, as in a solid solution, would usually lower the conductivity, and greatly if their masses differ widely.", "The forces are those of the antiferromagnetic state that was calculated, at 0 K. Heat that the spins carry is left out, and so is their scattering of phonons. That scattering would lower the lattice's part, above all where the spins are disordered. In our test at 300 K, MnF₂, MnO and MnTe, and NiO and Fe₂O₃ with a U, came out at 0.7 to 1.4 times their measured conductivities, but Cr₂O₃ at 3.4 times.", "An element's sites are numbered in the order in which the structure lists them.", "Wavevectors q are in the reciprocal axes of the conventional cell.", "The values leave out spin–orbit coupling.", "The remaining notes are on the crystal's structure and ground state.", "The magnetic orders were compared without spin–orbit coupling, which is strong on Pt, and can change which is lowest.", "r²SCAN can choose the wrong magnetic order, or give one to a crystal that really has none."], "caution": "Some of these results are doubtful; see the notes after them.", "values": {"conductivity_W_per_m_K": null}, "structure": {"cell": {"a": 8.401, "b": 5.118, "c": 7.344, "beta": 92.7}, "sites": [["Ag", "2a", 0, 0, 0], ["Pt", "2c", 0, 0, 0.5], ["S", "4i", 0.3643, 0, 0.2839], ["O", "4i", 0.2816, 0, 0.1075], ["O", "4i", 0.2702, 0, 0.4447], ["O", "8j", 0.0253, 0.2611, 0.7091]], "relaxed_in": "r²SCAN", "starting_structure": "a calculated one, made by putting other elements into a structure from the Materials Project or the Crystallography Open Database and relaxing it with the learned potential PET-OMat"}, "ground_state": {"method": "r²SCAN", "program": "dft", "energy_above_hull_meV_per_atom": 22, "magnetic_order": "antiferromagnetic"}, "notes_on_the_results": {"notes": ["Those differ slightly, which adds to the error of any difference between the runs, and can by itself fail a check.", "The conductivity isn't settled, since at 600 K the calculated widths of its phonons are on average 24.6% of their frequencies, counting none as over 100%, and we trust this perturbation theory only up to 8%. Without four-phonon scattering, whose calculated rates are unsure once they are so high, the mean width would be 8.6%. The fitted force constants give no imaginary phonon.", "The solution itself came to 0.80 W/(m K), as a mean over directions. That and the figures below may be far off, and count as no values. In our tests, crystals that were too anharmonic mostly came out at 0.4 to 0.9 times their measured conductivities, but CuI at 4 times. The force constants were fitted to the forces in 58 randomly displaced supercells, with Born charges found by perturbation theory with PBEsol+U, on the crystal as relaxed in that, with a U of 2.5 eV on Pt.", "By direction, the solution came to 0.59 W/(m K) along a, 1.11 along b and 0.70 along c, and its principal values are 0.53, 0.77 and 1.11. The lowest lies 31° from a.", "The heat capacity is 2.74 MJ/(m³ K). In displacements as large as classical thermal motion's, the cubic forces are 20% of the harmonic ones. The strongest bonds set that figure, which says little of a loosely held atom. Over all the modes, most of which carry little heat, the phonons' widths are on average 24.6% of their frequencies, and would be 8.6% without four-phonon scattering. Four-phonon collisions make 48% of the scattering of those that carry the heat.", "Half of the heat is carried by phonons below 97 cm⁻¹, and nine tenths below 581, in a spectrum that reaches 1291 and whose widest gap runs from 687 to 846. Half is carried by free paths of over 0.39 nm, in modes that hold 5.7% of the heat capacity. Half is carried by phonons that are faster than 1.9 km/s, and half by those that live longer than 0.22 ps. These medians follow whichever modes still carry the heat, so more scattering can raise them. Those figures are of the mean over directions. In the worst one, half of the heat is carried by modes that hold 1.5% of the heat capacity, and the carriers' velocities have a median component that way of 1.1 km/s, and their lifetimes a median of 0.26 ps. In the best, those are 4.0%, 1.8 km/s and 0.19 ps.", "By frequency, in steps of 100 cm⁻¹ from zero, the shares of the heat are 51, 17, 13, 4, 0, 5, 2, 0, 1 and 3%, with 3% above 1000. By branch, counted from the lowest at each wavevector, the first 6 carry 8, 18, 9, 8, 5 and 5%, and the other 30 together 48%.", "These are the 8 modes with the largest shares of the heat on this mesh of 630 wavevectors, each with its number of equivalent wavevectors, its frequency, speed and lifetime, and their joint share: branch 2 at q = (0, 1/9, 0), ×2, 19 cm⁻¹, 3.0 km/s, 4.4 ps, 2.9%; branch 3 at q = (1/5, 0, 0), ×2, 29 cm⁻¹, 3.6 km/s, 2.5 ps, 2.7%; branch 2 at q = (0, 1/9, 1/7), ×4, 24 cm⁻¹, 2.4 km/s, 3.1 ps, 2.0%; branch 3 at q = (0, 1/9, 0), ×2, 38 cm⁻¹, 4.1 km/s, 1.4 ps, 1.7%; branch 2 at q = (1/5, 1/9, −1/7), ×4, 27 cm⁻¹, 2.3 km/s, 2.3 ps, 1.4%; branch 2 at q = (1/5, 1/9, 0), ×4, 27 cm⁻¹, 2.5 km/s, 1.8 ps, 1.4%; branch 2 at q = (1/5, 0, 0), ×2, 13 cm⁻¹, 1.6 km/s, 6.3 ps, 1.4%; branch 1 at q = (0, 1/9, 0), ×2, 13 cm⁻¹, 1.9 km/s, 5.2 ps, 1.3%. The modes nearest Γ also stand for the longer waves that the mesh misses, so their shares, and those of the lowest frequencies, depend on the mesh. The four-phonon rates are sampled at random, so the lifetime and share of a mode that is scattered mostly that way can be far off.", "It would be 56% higher without four-phonon scattering, the same with one isotope of each element, and 1% lower by relaxation times, which treat every collision as resisting the flow. Tunnelling between modes gives 72% of it, or 0.58 W/(m K), which is left out of the shares of the heat above. Our own correction for the longest sound waves, which phono3py's mesh samples poorly, gives 2% of the conductivity. In grains of 100 nm, whose walls scatter every phonon, it is 0.80 W/(m K), or 100% as much. That includes 0.58 W/(m K) of tunnelling, which was calculated again with the walls' scattering added to the modes' widths. Of the heat in those grains, tunnelling aside, half is carried below 100 cm⁻¹ and nine tenths below 582, and the lowest three branches carry 33%. With tunnelling, the conductivity within such a grain is 0.59 W/(m K) along a, 1.10 along b and 0.69 along c. Tunnelling isn't calculated again for the mean values without four-phonon scattering and with one isotope of each element, but is held at 0.58 W/(m K).", "By the fitted force constants, the lowest optical mode at Γ is 48 cm⁻¹, moving the atoms mostly along b, with 77% of its kinetic energy on Ag and 12% on Pt; and the lowest mode of the waves that double the cell, at q = (0, 0, 1/2), is 18 cm⁻¹, with 62% of its kinetic energy on Ag and 38% on O (29% on O3). Under 40 cm⁻¹ the fit can be off by tens of cm⁻¹, and can hide a weak instability. A mode can be low because its atoms are heavy, so these shares needn't show which atom is held most loosely.", "At 600 K its phonons are strongly damped. Heat then also shifts their frequencies, which is left out, and can change the value by a third or more. The widths and the four-phonon share may be too high, and the conductivity too low, since the crystal has stiff bonds, with phonons up to 1291 cm⁻¹, and where such bonds swing, as in a molecular ion, this method can overstate four-phonon scattering.", "Its harmonic spectrum, by frozen waves, leaves it unsettled whether any mode is imaginary.", "The remaining notes are on the crystal's structure and ground state.", "Without a U, the gap in r²SCAN of a compound with moments on an open d shell can be several times too narrow."]}, "run_times": {"this_property": ["Drawing of randomly displaced supercells: 2 s on 4 vCPUs (AMD EPYC).", "r²SCAN single point, 58 runs (spin-polarised): from 17 s (96 atoms, 4 k-points) to 1.8 min (120 atoms, 2×2×2 k-mesh) on 16 vCPUs (AMD EPYC), summing to 39 min.", "r²SCAN single point, 4 runs (spin-polarised): from 2.2 min to 2.8 min (both of those: 120 atoms, 4 k-points) on 16 vCPUs (AMD EPYC), summing to 9.8 min.", "PBEsol+U single point, 4 runs (24 atoms, spin-polarised): from 13 s (24 k-points, light settings) to 21 s (36 k-points) on 4 vCPUs (AMD EPYC), summing to 69 s.", "PBEsol+U single point, 2 runs (24 atoms, spin-polarised): 15 s (120 k-points) and 24 s (192 k-points) on 16 vCPUs (AMD EPYC).", "PBEsol+U search for the lowest filling of the orbitals, 2 runs (24 atoms, 9 k-points, spin-polarised, light settings): 6 s each on 4 vCPUs (AMD EPYC).", "PBEsol+U relaxation, 2 runs (24 atoms, spin-polarised): 13 s (60 k-points, 2 steps) and 21 s (36 k-points, 9 steps) on 16 vCPUs (AMD EPYC).", "PBEsol+U single point with band energies, 3 runs (24 atoms, 120 k-points, spin-polarised): from 18 s (bands at 26 k-points) to 34 s (bands at 114 k-points) on 16 vCPUs (AMD EPYC), summing to 72 s.", "PBEsol+U DFPT permittivity and Born charges with their ground state (24 atoms, 72 k-points, further k-points of its own for the field's response, spin-polarised): 2.0 min on 16 vCPUs (AMD EPYC).", "phono3py and FourPhonon, phonon Boltzmann transport with three-phonon scattering and randomly sampled four-phonon processes, after a fit of force constants to given forces (12 atoms, 630 three-phonon q-points): 7.1 min on 16 vCPUs (AMD EPYC).", "Together these used 16 vCPU-hours."]}}